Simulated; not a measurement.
{"material": "amorphous Hf₈₄Si₁₆ oxide", "family": "amorphous high-κ oxides", "design": {"base": "Hf", "second": "Si", "second_percent": 16, "third": null, "third_percent": 0, "fourth": null, "fourth_percent": 0, "nitrogen": 0}, "nominal_atomic_percent": {"Hf": 28.0, "O": 66.67, "Si": 5.33}, "method": "The learned potential PET-MAD-S 1.6 cooled 6 melts of about 100 atoms (starting temperature 4300 to 4500 K) at 95 to 99 K/ps, with its pressure corrected to DFT's, to 45% of their starting temperature, and then to 300 K in a few ps. r²SCAN+rVV10 then relaxed each glass's atoms and volume at 0 K. Springs kept the hot anions from pairing. So fast a quench leaves more disorder than a real glass has, and the composition may really crystallise or unmix. VASP then calculated the cells in r²SCAN+rVV10 at one k-point, without spin. A cell counts as relaxed if no force is over 0.15 eV/Å. A learned potential proposes how the ions follow a strain or a field, and directions in which it slides are pinned. That can leave one cell's modulus a fifth too high. The moduli are Voigt's averages, an upper bound. Neighbours are counted within 1.32 times the cation's usual distance to its three nearest anions, and their means are over the cations. The mean bond length averages each kind of bond's median. The formation energy is from the elements' crystals and molecules, whose runs had their own cutoff and k-meshes, with no correction. The electrons' responses are plain r²SCAN's. The spectrum is of independent electrons on a finer mesh, with the empty bands raised by HSE06's shift. Tauc's line is fitted where α is 30,000 to 200,000 per cm, and no gap is given where it ends well below the cells' lowest transitions. The index is at 633 nm, from ε∞ in a finite field, with that spectrum's dispersion.", "check_against_measurements": {"summary": "Against measurements on dense films and bulk glasses of oxides and oxynitrides, this method's mean error, and its root-mean-square error in a change, were: density 1% low and 5% (45 cases); Young's modulus 18% low and 21% (29 cases); index 1% high and 3% (34 cases); dielectric constant κ 3% low and 37% (76 cases); Tauc gap 13% low and 23% (31 cases, and 1 with no value). Over amorphous materials of all sorts, they were 1% high and 2% for 50 bond lengths, and 1% high and 13% for 53 coordination numbers. No formation energy or thermal conductivity was compared.", "properties": {"density": {"bar": "met", "least_change_taken_as_resolved": "12%"}, "Young's modulus": {"bar": "missed, with an error in a change of 21% (23% among films), against a bar of 11% and 64% for predicting no change", "least_change_taken_as_resolved": "26%"}, "refractive index": {"bar": "missed, with an error in a change of 4.1% among films, against a bar of 3.5% and 19% for predicting no change", "least_change_taken_as_resolved": "7%"}, "dielectric constant κ": {"bar": "missed, with an error in a change of 37% (45% among films), against a bar of 15% and 90% for predicting no change", "least_change_taken_as_resolved": "57%"}, "Tauc gap": {"bar": "missed, with an error in a change of 23%, against a bar of 9% and 39% for predicting no change", "least_change_taken_as_resolved": "26%"}, "mean bond length": {"bar": "missed, with an error in a change of 2.7% among films, against a bar of 2% and 22% for predicting no change", "least_change_taken_as_resolved": "4%"}, "mean coordination number": {"bar": "missed, with an error in a change of 13% (15% among films), against a bar of 10% and 69% for predicting no change", "least_change_taken_as_resolved": "17%"}}}, "density_g_per_cm3": {"mean": 8.152, "standard_error": 0.101, "cells": 6}, "youngs_modulus_gpa": {"mean": 126.073, "standard_error": 8.897, "cells": 6}, "refractive_index": {"mean": 1.976, "standard_error": 0.01, "cells": 4}, "static_dielectric_constant": {"mean": 14.947, "standard_error": 0.958, "cells": 4}, "tauc_gap_ev": {"mean": 5.683, "standard_error": 0.045, "cells": 4}, "mean_coordination": {"mean": 5.85, "standard_error": 0.056, "cells": 6}, "mean_bond_length_angstrom": {"mean": 2.047, "standard_error": 0.006, "cells": 6}, "formation_energy_ev_per_atom": {"mean": -3.589, "standard_error": 0.009, "cells": 6}, "reuss_lower_bound_on_youngs_modulus_gpa": 100.778, "neighbours": {"Hf": {"O": {"number": 6.202, "median_distance_angstrom": 2.099}}, "O": {"Hf": {"number": 2.605, "median_distance_angstrom": 2.099}, "Si": {"number": 0.32, "median_distance_angstrom": 1.629}}, "Si": {"O": {"number": 4.0, "median_distance_angstrom": 1.629}}}, "spectrum": {"note": "Near and below the gap it includes the defect states that so fast a quench leaves.", "photon_energy_ev": [4.7, 5.2, 5.7, 6.2, 6.7, 7.2, 7.7, 8.2, 8.7], "epsilon_2": [0.0, 0.0, 0.049, 0.348, 1.257, 2.604, 3.898, 4.642, 4.712]}, "notes_on_the_results": {"remarks": ["HSE06's highest filled and lowest empty levels at Γ, which may be a defect's, lie 5.36, 5.37, 5.92, 5.54 eV apart in the cells. It puts the six levels on each side of the gap 1.12 eV further apart, on average, than r²SCAN does.", "Tauc's line is fitted to the cells' mean r²SCAN spectrum of independent electrons, raised by that much, where α is 30,000 to 200,000 cm⁻¹. α first reaches 10,000 cm⁻¹ at 5.85 eV and 100,000 cm⁻¹ at 6.50 eV.", "The cells' own indices are 1.972, 1.968, 2.006, 1.959, and those cells' mean density is 8.068 g/cm³."]}, "run_times": ["melt and quench on the learned potential PET-MAD-S 1.6 (with VASP's single points, to correct its pressure), 6 runs (99 to 102 atoms): 6,690 to 10,860 s each on 4 vCPUs (AMD EPYC).", "r²SCAN+rVV10 relaxation in VASP, 6 runs (99 to 102 atoms): 252 to 539 s each on 16 vCPUs (AMD EPYC, Intel Xeon).", "r²SCAN response to a field in VASP, 4 runs (99 to 102 atoms): 1,582 to 2,140 s each on 16 vCPUs (AMD EPYC).", "r²SCAN+rVV10 force constants in VASP, 4 runs (99 to 102 atoms): 474 to 794 s each on 16 vCPUs (AMD EPYC, Intel Xeon).", "r²SCAN+rVV10 elastic constants in VASP, 6 runs (99 to 102 atoms): 864 to 1,486 s each on 16 vCPUs (AMD EPYC).", "HSE06 levels in VASP, 4 runs (99 to 102 atoms): 185 to 325 s each on 16 vCPUs (AMD EPYC, Intel Xeon).", "r²SCAN optical spectrum in VASP, 4 runs (99 to 102 atoms): 475 to 948 s each on 16 vCPUs (AMD EPYC, Intel Xeon)."]}